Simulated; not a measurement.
{"formula": "SrZnIn", "space_group": "C2/m", "property": "orbital make-up of the electronic states", "method": {"name": "r²SCAN, with Löwdin's projections of the states", "program": "our DFT code", "known_error": "In our tests on 61 crystals, our DFT code and VASP agreed within 0.05 eV on a centre and 1 point on a share nine times in ten, but another choice of orbitals often changes a share by 10 to 60% of itself, and typically moves a centre by 0.1 eV, or by 0.3 for an early metal's d and 0.7 for a metal's p."}, "notes": ["Our DFT code projects the states on free atoms' orbitals, made orthogonal by Löwdin's method, and our own script averages over energy, so counts and shares are approximate.", "A shell's centre is the mean energy of the middle 80% of its filled states, over all its element's atoms, and its marks are the means around their 10% and 90% points. Its count includes its share of the bonds, so a formally empty shell has one too.", "In our tests against measurement (in arXiv:1505.05245 and arXiv:2007.11150), r²SCAN put the d states of Zn and Cd 1.6 to 3.2 eV too high.", "Energies are from the Fermi level, and states are counted down to −17 eV. A shell may have gaps between its marks, so its centre is a mean and needn't be a level. Weight in a distant band can pull a mark far out, and the centre too.", "Densities of states are of both spins, and are converged to about 5%, except beside narrow peaks and in dips. Those at the Fermi level are averaged over about 0.1 eV, so beside a steep edge they take in its tail.", "The rest of the states lies in shells that aren't named, such as most elements' outer s, or in no orbital, as between the atoms. Most metals' empty p shells aren't projected on, so their neighbours' counts and shares take in part of that weight.", "The empty d shell of Sr is projected on for the shares, and not for the counts.", "The d shell of Sr is wide enough to take in part of the neighbours' states, so its weight at the Fermi level can be too high.", "These states are calculated without spin–orbit coupling, which would split In 5p."], "values": {"filled_shells": {"Zn 3d": {"electrons_per_atom": 10.0, "centre_eV": -7.22, "lower_mark_eV": -7.4, "upper_mark_eV": -7.0}, "In 5s": {"electrons_per_atom": 1.5, "centre_eV": -5.36, "lower_mark_eV": -7.5, "upper_mark_eV": -2.0}, "In 5p": {"electrons_per_atom": 3.1, "centre_eV": -1.82, "lower_mark_eV": -5.2, "upper_mark_eV": -0.3}}, "states_at_the_fermi_level_per_eV_per_atom": 0.51, "mean_states_per_eV_per_atom_in_ranges_from_the_fermi_level": {"−1.5 to 0 eV": 0.56, "−0.3 to 0 eV": 0.49, "0 to 0.3 eV": 0.44, "0 to 1.5 eV": 0.43}, "shares_at_the_fermi_level_percent": {"In 5p": 42, "Sr 4d": 39, "In 5s": 2, "Zn 3d": 1, "the rest": 15}, "states_at_the_fermi_level_per_eV_per_atom_of_its_element": {"Sr 4d": 0.6, "Zn 3d": 0.008, "In 5s": 0.037, "In 5p": 0.64}}, "structure": {"cell": {"a": 11.418, "b": 4.796, "c": 7.907, "beta": 132.63}, "sites": [["Sr", "4i", 0.0469, 0, 0.3005], ["Zn", "4i", 0.3455, 0, 0.2932], ["In", "4i", 0.3283, 0, 0.8926]], "relaxed_in": "r²SCAN", "starting_structure": "a calculated one, made by putting other elements into a structure from the Materials Project or the Crystallography Open Database and relaxing it with the learned potential PET-OMat"}, "ground_state": {"method": "r²SCAN", "program": "our DFT code", "energy_above_hull_meV_per_atom": 12, "magnetic_order": "none"}, "notes_on_the_results": {"notes": ["Within 1.5 eV of the Fermi level the density of states, per eV and atom and averaged over about 0.1 eV, is highest (0.70) at +1.30 eV. Within 1.5 eV of the Fermi level it is lowest (0.25) at +0.70 eV.", "The remaining notes are on the crystal's structure and ground state.", "Another structure of this formula, one from OQMD in space group Pnma, lies 8 meV per atom below the crystal."]}, "run_times": {"this_property": ["Our DFT code, r²SCAN single point with density of states, 2 runs (6 atoms, 9×9×9 k-mesh, 16×16×16 k-mesh for the density of states): 47 to 73 s each on 16 vCPUs.", "Of these, the runs added for the analysis of the shells (methods run: r²SCAN) used 13 vCPU-minutes.", "Of these, the runs added for the analysis of the Fermi level (methods run: r²SCAN) used 19 vCPU-minutes.", "A calculation may also rest on runs that weren't added for it."]}}